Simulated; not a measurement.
{"formula": "BaLaFeTiO6", "space_group": "F-43m", "property": "refractive index and optical absorption", "method": {"name": "r²SCAN+U by independent particles, moved to HSE06's gap, without excitons, local fields, phonons or spin–orbit coupling", "program": "dft", "known_error": "We have no test on magnets, and in our tests on 54 other crystals with direct gaps over 1.2 eV, it missed the refractive index measured below the gap by 3% on average."}, "notes": ["In a magnet one shift for all transitions is crude, and those within an ion's own shell, which colour many such crystals, are missing. Its magnetic order, with its orbitals, has less symmetry than the given structure, and so adds to any difference between polarisations. Domains, or warmth, would average that part out. r²SCAN+U misplaces the f levels of La, so the transitions from or to them are unreliable.", "The onsets share the error of HSE06's gap. In our tests on 44 magnetic insulators of 3d metals, HSE06 missed the measured gap, mostly an edge of absorption, by 0.7 eV on average, and was usually too wide.", "The remaining notes are on the crystal's structure and ground state.", "In our tests on oxides, the gap in r²SCAN with a U missed measured ones by 0.5 eV on average, and was about as often too wide as too narrow.", "r²SCAN+U can choose the wrong magnetic order, or give one to a crystal that really has none."], "caution": "Some of these results are doubtful; see the notes after them.", "values": {"refractive_index_at_long_wavelengths": 2.27, "electronic_permittivity": 5.13, "refractive_index_at_589_nm": 2.35, "abbe_number": 19, "onset_of_direct_absorption_at_1_per_μm_eV": 3.44, "onset_above_band_gap_eV": 0.09, "onset_of_direct_absorption_at_10_per_μm_eV": 4.22, "direct_absorption_at_589_nm_per_μm": 0, "efficiency_of_an_ideal_solar_cell_0.5_μm_thick_by_direct_absorption_percent": 1.5}, "structure": {"cell": {"a": 7.931}, "sites": [["Ba", "4a", 0, 0, 0], ["La", "4b", 0.5, 0.5, 0.5], ["Fe", "4c", 0.25, 0.25, 0.25], ["Ti", "4d", 0.75, 0.75, 0.75], ["O", "24g", 0.5034, 0.25, 0.25]], "relaxed_in": "r²SCAN+U (U = 2.5 eV on Fe and 1.4 eV on Ti)", "starting_structure": "a calculated one from the Materials Project"}, "ground_state": {"method": "r²SCAN+U", "program": "dft", "energy_above_hull_meV_per_atom": 51, "magnetic_order": "antiferromagnetic"}, "notes_on_the_results": {"notes": ["Every transition is moved up by 0.92 eV, which makes the least direct gap 3.39 eV, as in HSE06. The band gap in HSE06 is 3.35 eV, and without phonons nothing is absorbed between the two.", "The transition across r²SCAN+U's least direct gap is weak: its Kane energy 2|p|²/m is 0.20 eV, as a mean over polarisations. That is summed over the 2 transitions within about 0.03 eV of the lowest. The first transition at that point whose mean Kane energy is 1 eV or more lies 1.24 eV higher.", "Some polarisation reaches 1 per μm at 3.43 eV, and at 3.56 eV all of them do, a spread of 0.14 eV.", "Up to 10 eV, the mean ε₂, smoothed, has peaks of 7.7 at 5.0 eV, 5.4 at 5.9 eV and 7.1 at 8.2 eV.", "The order of its spins splits polarisations that the given structure makes alike, so the spread of the onsets is unsure, and the birefringence may owe something to that order."]}, "run_times": {"this_property": ["HSE06 single point (20 atoms, 32 k-points, spin-polarised): 56 s on 16 vCPUs (AMD EPYC).", "r²SCAN+U single point with independent-particle optics, 2 runs (20 atoms, 256 k-points, spin-polarised): 64 s (1 k-point for the optics, 82 empty bands) and 16 min (110 empty bands) on 16 vCPUs (AMD EPYC).", "Together these used 4.7 vCPU-hours."]}}